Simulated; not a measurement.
{"formula": "Ta3S4", "space_group": "P6_3/m", "property": "optical response and colour of a metal", "method": {"name": "r²SCAN", "program": "dft", "known_error": "In our tests on 21 metals, its reflectance near 633 nm missed the measured one by 4 percentage points in the median, but by 19 to 28 in copper, TiN and AuAl₂, and in an earlier test by 38 in VN."}, "notes": ["The spectrum is that of independent particles, without local fields or spin–orbit coupling. The free electrons' damping isn't calculated, but taken as 0.1 eV. The transitions between bands are smeared by 0.1 eV, and their lifetimes, which would smooth peaks and dips, are left out.", "A reflectance is a flat surface's at normal incidence, and the colour is that of its mirror reflection in daylight. They and ε are means over polarisations. The film is free-standing and has that mean ε, and the sunlight is AM1.5G. The sphere is far smaller than the wavelength, and a value for a range is a mean over photon energy.", "The lowest plasmon is taken as the first energy at which ε₁ rises through zero with an ε₂ under 2, or under 5 if that zero is sharp. The strongest peak of energy loss can lie far higher. Over 8 eV ε₁ often grazes zero, so the plasmon can be many eV wide, and another zero could have counted. Its energy hasn't been tested against measurement."], "caution": "Some of these results are doubtful; see the notes after them.", "structure": {"cell": {"a": 9.634, "c": 3.34}, "sites": [["Ta", "6h", 0.4846, 0.1099, 0.25], ["S", "2c", "1/3", "2/3", 0.25], ["S", "6h", 0.3461, 0.2851, 0.25]], "relaxed_in": "r²SCAN", "starting_structure": "a calculated one from the Open Quantum Materials Database"}, "values": {"unscreened_plasma_energy_of_free_electrons_eV": 1.94, "least_unscreened_plasma_energy_over_polarisations_eV": 0.81, "polarisation_of_plasmon_and_onset": "along c", "lowest_plasmon_eV": 22.15, "interband_onset_eV": null, "reflectance_percent": {"450 nm": 41, "550 nm": 40, "633 nm": 43, "650 nm": 44}, "permittivity_at_633_nm": {"ε1": 6.3, "ε2": 12}, "interband_ε2": {"0.5 eV": 17, "0.75 eV": 6.5, "1 eV": 3.5, "1.25 eV": 5.9, "1.5 eV": 17, "2 eV": 11, "3 eV": 11, "5 eV": 6.8}, "colour_CIELAB": {"L*": 70, "a*": 2, "b*": -1, "C*": 2}, "sunlight_absorbed_by_an_opaque_piece_percent": 58, "daylight_through_a_10_nm_film_percent": 35, "width_of_hyperbolic_range_eV": 0.07, "absorption_of_a_small_sphere_in_water_um2_per_um3": {"400 to 700 nm": 14, "700 to 1350 nm": 3.2}, "mean_interband_ε2_from_800_to_2500_nm": 8.2}, "ground_state": {"method": "r²SCAN", "program": "dft", "energy_above_hull_meV_per_atom": 21, "magnetic_order": "none"}, "notes_on_the_results": {"notes": ["The free electrons' plasma energy is 1.94 eV (0.8 across c and 3.2 along c). The plasmon is given for light polarised along c, where the crystal conducts best. That polarisation's ε₁ first rises through zero at 0.92 eV, but with an ε₂ of 5.0 that is too damped to count as a plasmon. With such a loss a zero counts only if its width is under a fifth of its energy, and this one's width is 0.19 eV, which depends on the assumed damping. The lowest zero that is sharp, or has little loss, is the plasmon at 22.15 eV.", "Up to 8 eV, the mean ε₂ of the transitions between bands has local peaks of 20 at 1.6 eV, 14 at 2.5 eV and 10 at 5.7 eV. For light polarised along c, the ε₂ of the transitions between bands is already over 1 at 0.3 eV, the lowest energy that is looked at, so no onset is given. A clear window, in which it stays under 1 just above the plasmon, is looked for only where the plasmon lies under 5 eV.", "At 633 nm, by axis, ε is 10 + 11i across c and −1.6 + 14i along c. Depending on the polarisation, it reflects 38% across c and 51% along c, a contrast of 12 points by the unrounded values.", "Between 0.5 and 5 eV, a small sphere of it in water absorbs with its most prominent peak at 3.58 eV, where its cross-section for each volume is 31 μm² per μm³ and ε is 1.8 + 7.0i for the polarisation that absorbs most. The sphere's plasmon needs ε₁ near −3.5 and a small ε₂.", "From 0.72 eV to 0.79 eV the crystal is hyperbolic: ε₁ is negative for one polarisation and positive for another, and in both larger in size than ε₂. The loss matters least at 0.75 eV, where ε is 8.6 + 6.7i across c and −11 + 9.0i along c. Its lower end is set by the positive ε₁, and just beyond it ε is 7.8 + 7.9i across c. Its upper end is set by the negative ε₁, and just beyond it ε is −7.1 + 7.4i along c.", "Its free electrons move almost only along one direction. Such a metal often opens a gap by a Peierls distortion, which needs a larger cell or less symmetry than the relaxation allows."]}, "run_times": {"this_property": ["r²SCAN single point with independent-particle optics (14 atoms, 325 k-points, 108 empty bands): 92 min on 4 vCPUs (AMD EPYC)."]}}